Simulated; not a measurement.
{"property": "core-level binding energies and their shifts (XPS)", "surface": "amorphous InGaZnO₄ with 6.9 OH per nm²", "species": "What this step leaves on the surface.", "step": "Co-reactant's ligand exchange, on amorphous InGaZnO₄ with 6.9 OH per nm²: first SiH₃(NiPr₂) binds at O–H and loses NiPr₂ as HNiPr₂; and in this step H₂O replaces the grafted group's H with OH, releasing H₂", "equation": "O–SiH₃* + H₂O → O–SiH₂(OH)* + H₂", "notation": "A star marks what is bound to the surface. The atoms before a grafted atom count the surface's hydrogens that its ligands have taken, and it may be bonded to more. NiPr₂ is diisopropylamido.", "molecules": ["SiH₃(NiPr₂), (diisopropylamino)silane (DIPAS)", "H₂O, water", "H₂, hydrogen"], "structure_from": "r²SCAN+rVV10 in our DFT code relaxed it, after a search with a learned potential. In that functional the step's energy is -1.41 eV, where a negative one is downhill. That doesn't show that the step occurs, and the product may have lower forms.", "series": ["Core levels after a step on several surfaces: first SiH₃(NiPr₂) binds at X–H and loses NiPr₂ as HNiPr₂; and in this step H₂O replaces the grafted group's H with OH, releasing H₂, changing the surface"], "slab": "The slab was cut from a glass that the learned potential PET-MAD-S 1.6 quenched from the melt, and that r²SCAN+rVV10 relaxed to zero stress. Its lower part is held, and carries three split water molecules. That potential placed the water, and annealed the slab, and r²SCAN+rVV10 then chose among several forms. Here its cell has 56 O, 12 Zn, 12 In, 12 Ga, 16 H and Si in all, on 1.16 nm², which makes 0.86 of the added species per nm². This is one patch of 1.2 nm² of one glass, whose sites differ from each other and from other patches'. The clean face is metastable, as a rearranged form of a slab of 105 atoms lies about 0.4 eV lower in r²SCAN+rVV10.", "definition": "A binding energy is the energy that takes one electron out of that atom's core shell, with the other electrons relaxed and the nuclei held, as in the main line of an X-ray photoelectron spectrum (XPS). It counts from the clean face's vacuum level, with the substrate's own lines held where they are on the clean face, as spectra are aligned in practice. A measured spectrum counts from the sample's Fermi level, and so lies several eV lower, so it's the distances between the lines here, the substrate's included, that compare with one. A shift is this line less the other, so that a positive one is a higher binding energy. Its initial-state part is the change in the depth of the shell's Kohn–Sham level without a hole, and its final-state part is the rest, which is negative where the hole is better screened. Satellites, multiplets and vibrations are left out.", "method": "Plane-wave PAW DFT in VASP 6.6.1, in r²SCAN, HSE06 and PBEsol, all on that one structure, with a cutoff of 450 eV, real-space projectors, Gaussian smearing of 0.05 eV, the Γ point, and the Coulomb kernel cut off across the vacuum. The PAW files are O, Zn, In_d, Ga_d, H and Si_GW. Each energy is the difference of two self-consistent total energies, with and without the hole (ΔSCF). The hole is spherical and has no spin, and the rest of the core is frozen. The runs have no spin. The electron leaves the slab. Our own classical correction turns the thin slab, with a hole in every cell, into a thick solid with one hole. It treats the hole as a charge in a layered dielectric (after Komsa and Pasquarello, Phys. Rev. Lett. 110, 095505, 2013), whose permittivity is the slab's own answer to a field in r²SCAN. With a hole the bands' fillings are held, with few or no empty bands, so VASP's warnings of too few bands and of their order are expected. The energy is minimised until a step gains under 3 meV, or for at most 16 steps (twice, if those still gain over 30), in PBEsol from the ground state's orbitals, and then in each other functional from the last one's. That aims at the state which grows out of the ground state, though where the hole pulls an empty level down, electrons can drift into it. Charges are Bader's, from critic2, and count the hole's own. They're only a rough guide to a shift, since a hole makes its atom's basin swell, and the border between two atoms of one element moves easily. So a species' gain of Bader electrons overstates what the hole draws from the slab, most of all where its atom is bonded to the surface. A bond here is a distance within about 0.4 Å of the sum of two covalent radii. For H that is 0.3 Å, so a line's fragment may be named without an H that bridges to the surface.", "scale": "The calculation gives only differences, so each functional is made to match one measured line of each element, which no shift depends on: Si 2p3/2 at 107.1 eV in SiH4 gas (our estimate from the 107.3 eV that Ozaki et al., 2016 give for Si 2p, which we take for the doublet's centre); O 1s at 539.9 eV in H2O gas (as given by Ozaki et al., 2016); Ga 2p3/2 at 1116.4 eV from the Fermi level in gallium (as given by the X-Ray Data Booklet), with HSE06 made to match r²SCAN on GaMe3 gas instead; In 3d5/2 at 443.9 eV from the Fermi level in indium (as given by the X-Ray Data Booklet), with HSE06 made to match r²SCAN on InMe3 gas instead; Zn 2p3/2 at 1021.8 eV from the Fermi level in zinc (as given by the X-Ray Data Booklet), with HSE06 made to match r²SCAN on ZnMe2 gas instead. ", "known_errors": "Our lab check was on OH, water and small molecules on oxides, half of them on TiO₂. r²SCAN missed 14 measured shifts between two lines of one element in one sample by 0.30 eV on average, or 11% of their mean size (HSE06 by 0.31 eV and PBEsol by 0.29 eV), and by 1.1 at most, and had the right sign in 14 of the 14 of 0.2 eV or more. It missed 4 distances between lines of unlike elements by 0.34 eV on average, or 0.16% (HSE06 by 0.26 eV and PBEsol by 0.53 eV), and by 0.5 at most. That met our own marks. It had no case like this one, with such a species on this sort of substrate, so these values' errors may be larger. The scale of Ga, In and Zn is set in a metallic crystal, and carries over to other materials less well. On such scales r²SCAN's binding energies of gases were off from measurements by -0.1 to +0.1 eV for Sn, -1.2 to -0.3 eV for Ti, -1.1 to -0.3 eV for Cr, +0.3 to +0.4 eV for Fe and +0.2 to +0.9 eV for Co (at most 0.3%), and no other element was tested. A distance between such a line and another element's has that error too, and shifts between like compounds should be surer. On the molecules by which we chose the PAW files, r²SCAN's shifts differed on average from those of all-electron PySCF, whose whole core relaxes, by 0.18 eV for Si (7%; 6 molecules; 0.11 eV in the final-state part alone), 0.03 eV for O (2%; 8 molecules; 0.05 eV in the final-state part alone), 0.04 eV for Ga (2%; 4 molecules; 0.29 eV in the final-state part alone), 0.04 eV for In (2%; 3 molecules; 0.08 eV in the final-state part alone) and 0.14 eV for Zn (6%; 3 molecules; 0.29 eV in the final-state part alone). In tests on a few insulators and semiconductors, a line moved by 0.03 eV on average and 0.16 at most with the holes twice as far apart, at the same coverage (21 holes, in PBEsol); by 0.03 eV on average and 0.10 at most with a thicker slab (9 holes, in PBEsol); by 0.01 eV on average and 0.08 at most with a finer k-mesh (15 holes, in PBEsol); by 0.03 eV on average and 0.13 at most with a cutoff of 600 eV and exact projectors (9 holes, in r²SCAN). Between our thin slabs of one compound, the distance of the substrate's own lines from each other varies by up to about 0.4 eV (0.7 in SrTiO₃). No shift of a surface species from a free molecule was checked against measurements, and such a one also has the error of the face's vacuum level. The lines are for this coverage, and include the field of the species in the other cells. In three PBEsol tests outside metals, a quarter of the coverage moved a line by 0.14 to 0.37 eV, or 14 to 27% of the species' change to the vacuum level. A line also depends on its structure: bonds 0.02 Å shorter moved one molecule's Hf 4f by 0.22 eV.", "substrate": {"about": "Its own lines are of a hole on one atom near the clean slab's middle, which is only 5 Å under its outermost atoms, moved by their initial-state shifts to the mean of that element's atoms there.", "binding_energy_eV": {"In 3d5/2": {"r²SCAN": 448.97, "HSE06": 449.05, "PBEsol": 448.82}, "Ga 2p3/2": {"r²SCAN": 1121.72, "HSE06": 1121.84, "PBEsol": 1121.49}, "Zn 2p3/2": {"r²SCAN": 1025.85, "HSE06": 1025.97, "PBEsol": 1025.75}, "O 1s": {"r²SCAN": 534.55, "HSE06": 534.54, "PBEsol": 534.64}}, "standard_deviation_of_those_atoms'_levels_in_r²SCAN_eV": {"In": 0.35, "Ga": 0.36, "Zn": 0.21, "O": 0.43}, "electronic_permittivity_in_the_slab's_middle_in_r²SCAN": 4.0, "change_of_the_vacuum_level_from_the_clean_face's_in_r²SCAN_eV": 0.19}, "lines": [{"line": "Si 2p3/2", "atom": "Si1", "which_is": "Si in H3OSi, bonded to 2 H and O, and to O of the surface", "atoms_like_it_with_itself": 1, "bond_lengths_ang": {"H": [1.49, 1.5], "O": [1.63], "surface O": [1.62]}, "height_over_the_clean_face's_outermost_heavy_atom_ang": -0.2, "binding_energy_eV": {"r²SCAN": 106.23, "HSE06": 106.31, "PBEsol": 106.06}, "shifts": [{"from": "free SiH3(NiPr2)'s Si bonded to 3 H and N", "eV": {"r²SCAN": -0.18, "HSE06": -0.13, "PBEsol": -0.32}, "initial-state_part_in_r²SCAN_eV": 0.61, "final-state_part_in_r²SCAN_eV": -0.79}], "in_r²SCAN": {"bader_charge_without_and_with_the_hole_e": [2.95, 2.6], "species'_gain_of_bader_electrons_with_the_hole": 0.33, "correction_for_the_hole's_images_already_included_eV": 2.8}}, {"line": "O 1s", "atom": "O2", "which_is": "O in H3OSi, bonded to H and Si", "atoms_like_it_with_itself": 1, "bond_lengths_ang": {"H": [1.0], "Si": [1.63]}, "hydrogen_bonds": ["accepted from O, 2.07 Å from the H", "donated to O, 1.62 Å from the H"], "height_over_the_clean_face's_outermost_heavy_atom_ang": 0.0, "binding_energy_eV": {"r²SCAN": 536.54, "HSE06": 536.54, "PBEsol": 536.5}, "shifts": [{"from": "the substrate's own line", "eV": {"r²SCAN": 1.99, "HSE06": 2.0, "PBEsol": 1.86}, "initial-state_part_in_r²SCAN_eV": 0.17, "final-state_part_in_r²SCAN_eV": 1.82}, {"from": "free H2O's O bonded to 2 H", "eV": {"r²SCAN": -3.36, "HSE06": -3.36, "PBEsol": -3.4}, "initial-state_part_in_r²SCAN_eV": -0.67, "final-state_part_in_r²SCAN_eV": -2.69}], "in_r²SCAN": {"bader_charge_without_and_with_the_hole_e": [-1.51, -0.86], "species'_gain_of_bader_electrons_with_the_hole": 0.19, "correction_for_the_hole's_images_already_included_eV": 2.82}}, {"line": "O 1s", "atom": "O3", "which_is": "surface O bonded to Ga, and to Si of the species", "atoms_like_it_with_itself": 1, "bond_lengths_ang": {"Ga": [1.79], "species Si": [1.62]}, "height_over_the_clean_face's_outermost_heavy_atom_ang": 0.0, "binding_energy_eV": {"r²SCAN": 536.05, "HSE06": 536.05, "PBEsol": 536.06}, "shifts": [{"from": "the substrate's own line", "eV": {"r²SCAN": 1.5, "HSE06": 1.51, "PBEsol": 1.41}, "initial-state_part_in_r²SCAN_eV": 0.28, "final-state_part_in_r²SCAN_eV": 1.22}], "in_r²SCAN": {"bader_charge_without_and_with_the_hole_e": [-1.47, -0.83], "correction_for_the_hole's_images_already_included_eV": 2.78}}], "agreement_of_the_functionals": {"shifts_whose_sign_they_agree_on": 4, "shifts_whose_sign_they_disagree_on": 0, "their_mean_span": "0.12 eV, or 7% of the shifts' mean size"}, "clean_face's_top_atoms'_binding_energies_in_r²SCAN_eV": ["O bonded to H, Ga and In, 2.7 Å deep: 535.99", "O bonded to H, Ga and In, 0.3 Å deep: 537.20", "O bonded to H and Ga, 0.0 Å deep: 536.09", "O bonded to H and Ga, 0.4 Å deep: 536.46", "O bonded to H and 2 Zn, 1.8 Å deep: 536.45", "O bonded to H, In and Zn, 0.5 Å deep: 535.83"], "structure": {"about": "In Å, with z along the outward normal. The atoms with lines are numbered, and the rest of the species and the slab's nearest atoms follow.", "cell_ang": [[10.829, 0.0, 0.0], [0.318, 10.751, 0.0], [0.0, 0.0, 23.0]], "atoms": ["Si1 0.00 0.00 0.00", "O2 -0.73 1.43 0.27", "O3 1.60 0.00 0.26", "H -0.65 -1.00 0.90", "H -0.27 -0.44 -1.41", "H -0.17 2.25 0.20", "O 0.78 3.50 -0.16", "Ga 2.99 0.38 -0.80", "H -1.72 -2.21 -0.34", "H -2.23 2.43 -0.75", "H 0.41 4.39 -0.05", "Ga -0.76 -2.75 -2.52", "O -1.27 -1.43 -3.68", "Ga 1.59 3.26 -1.77", "O -2.64 2.63 -1.60", "O -1.87 -2.88 -1.01", "O 3.63 -1.04 -1.80", "O 2.86 1.94 -1.77", "O 1.11 -3.05 -2.27", "O 1.68 -0.28 -4.08", "O 4.79 0.67 -0.33", "O 0.51 2.48 -3.06", "Zn -1.40 2.60 -3.14"]}, "run_times": ["the ground state of a slab in VASP, in PBEsol and then r²SCAN and then HSE06, with its answer to a field (109 atoms): 1,312 s on 16 vCPUs (AMD EPYC).", "a core hole of a slab in VASP, in PBEsol and then r²SCAN and then HSE06, 3 runs (109 atoms): 1,103 to 1,395 s each on 16 vCPUs (AMD EPYC, Intel Xeon)."]}